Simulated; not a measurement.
{"formula": "PbMnI4", "space_group": "C2/m", "property": "relaxed structure and formation energy", "method": {"name": "r²SCAN+U+rVV10 (U = 1.7 eV on Mn)", "program": "dft", "known_error": "On oxides and halides with a U in our tests, it missed measured formation enthalpies by 0.03 eV per atom and volumes by 2% on average. Its competing phases and elements may have used any of our builds. Put on one zero, their energies agreed within 0.13 meV per atom in nine of ten, but about one magnetic run in fifty ended in another state."}, "notes": ["A learned potential took the relaxation's first steps, and DFT finished it. No distortion of lower symmetry was looked for, except any that an order of spins or orbitals brings, so the crystal may be unstable against one.", "The values with spin–orbit coupling rest on a further run, with no atom moved and the spins started along c. All the others leave it out. In our tests on four compounds of Pb, formation energies lay 0.12 eV per atom below measured enthalpies on average without the coupling, and 0.03 below with it.", "The hull is built from a list of measured and predicted phases of these elements, in the same method. Most of those were relaxed by a learned potential and then loosely by DFT, which in a few left the potential's cell as it was.", "The energies of the metals with a U, and of O₂, F₂ and Cl₂, each have a shift that is fitted to measured formation enthalpies.", "A label such as I1 counts that element's sites, in the structure's order.", "The formation energy is relative to fcc Pb, Mn's fitted energy and solid I₂.", "Our list of phases has no other structure of this formula, so none was compared.", "Its gap is called direct or indirect in the zone of the magnetic cell, which is twice as large as the crystal's primitive cell and folds its bands.", "In our tests on five chlorides and bromides, the gap in r²SCAN with a U was up to 1.5 eV too narrow.", "With spin–orbit coupling a gap in r²SCAN+U+rVV10 is usually too narrow, so it needn't be nearer the real one than the gap without.", "r²SCAN+U+rVV10 can choose the wrong magnetic order, or give one to a crystal that really has none."], "structure": {"cell": {"a": 15.674, "b": 4.316, "c": 7.731, "beta": 118}, "sites": [["Pb", "2a", 0, 0, 0], ["Mn", "2d", 0, 0.5, 0.5], ["I", "4i", 0.1228, 0, 0.7645], ["I", "4i", 0.3712, 0, 0.6772]], "relaxed_in": "r²SCAN+U+rVV10 (U = 1.7 eV on Mn)", "before_relaxation": {"source": "a calculated one from the Alexandria database", "space_group": "C2/m", "cell": {"a": 16.609, "b": 4.352, "c": 7.852, "beta": 116.14}, "sites": [["Pb", "2a", 0, 0, 0], ["Mn", "2d", 0, 0.5, 0.5], ["I", "4i", 0.1114, 0, 0.7486], ["I", "4i", 0.3807, 0, 0.6843]]}}, "values": {"formation_energy_eV_per_atom": -0.769, "energy_above_hull_meV_per_atom": 21, "band_gap_eV": 2.89, "gap_is_direct": false, "least_direct_gap_eV": 2.91, "density_g_per_cm3": 5.54, "volume_Å3_per_atom": 38.48, "magnetic_order": "antiferromagnetic", "kind_of_order_is_decided_in_this_method": true, "net_moment_μB_per_formula_unit": 0.0, "formation_energy_with_spin_orbit_eV_per_atom": -0.717, "band_gap_with_spin_orbit_eV": 2.2, "dimensions_of_bonding": 2, "is_polar": false, "nearest_neighbours_Å": {"Mn–I": 2.92, "Pb–I": 3.2}, "neighbours": {"Pb": "6 I (4 at 3.20 and 2 at 3.21 Å) [PbI₆ octahedron, angles 83 to 97°]", "Mn": "6 I (2 at 2.92 and 4 at 2.97 Å) [MnI₆ octahedron, angles 87 to 93°]", "I1": "2 Mn at 2.97 Å and 1 Pb at 3.21 Å", "I2": "1 Mn at 2.92 Å and 2 Pb at 3.20 Å"}, "lowest_mixture_of_other_formulas": [{"formula": "MnI2", "space_group": "P-3m1", "share_of_atoms": 0.5, "formation_energy_eV_per_atom": -0.848, "structure_is_from": "the Materials Project"}, {"formula": "PbI2", "space_group": "P6_3mc", "share_of_atoms": 0.5, "formation_energy_eV_per_atom": -0.732, "structure_is_from": "the Materials Project"}], "energy_above_that_mixture_meV_per_atom": 21}, "notes_on_the_results": {"notes": ["Through its 6 I, Pb shares edges with 2 Pb and 4 Mn. Through its 6 I, Mn shares edges with 4 Pb and 2 Mn.", "The strongest bonds, judged by their lengths, form layers, and the shortest contact between those is I–I at 4.10 Å.", "Occupations of the d shells' natural orbitals, out of 1 for each spin, with U = 1.7 eV on Mn: Mn, majority 1.00 × 5 and minority 0.11, 0.10, 0.02 × 3."]}, "run_times": {"relaxation_and_ground_state": ["The learned potential PET-OMat, first guess at the structure, which DFT may not use (6 atoms): 8 s on 4 vCPUs (Intel Xeon).", "r²SCAN+U+rVV10 single point, 9 runs (spin-polarised): from 14 s (6 atoms, 48 k-points, light settings) to 20 s (6 atoms, 120 k-points, light settings) on 4 vCPUs (Intel Xeon), summing to 2.5 min.", "r²SCAN+U+rVV10 single point, 8 runs (spin-polarised, light settings): from 6 s (12 atoms, 36 k-points) to 14 s (12 atoms, 60 k-points) on 16 vCPUs (Intel Xeon), summing to 76 s.", "r²SCAN+U+rVV10 relaxation, 5 runs (spin-polarised): from 8 s (6 atoms, 48 k-points, 2 steps) to 15 s (6 atoms, 240 k-points, 3 steps) on 16 vCPUs, summing to 57 s.", "r²SCAN+U+rVV10 single point with band energies, 4 runs (12 atoms, spin-polarised): from 14 s (120 k-points, bands at 42 k-points) to 34 s (120 k-points, bands at 77 k-points) on 16 vCPUs, summing to 88 s.", "r²SCAN+U+rVV10+SOC single point with band energies, 2 runs (12 atoms, 24 k-points): 35 s (bands at 11 k-points) and 43 s (with a search for the band edges over many further k-points) on 16 vCPUs (Intel Xeon).", "Together these used 90 vCPU-minutes."]}}